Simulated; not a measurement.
{"formula": "La3AgMn4O12", "space_group": "P2", "property": "magnetic moments under pressure", "method": {"name": "r²SCAN+U (U = 1.7 eV on Mn), from cells of slightly less and more volume with the shape and atoms relaxed, at 0 K", "program": "dft", "known_error": "In our tests of r²SCAN on three strongly magnetic metals, the net moment's fall with pressure was within 12% of the measured one in two of them, but three times too small in YFe₂, and in 29 crystals whose d ln m/d ln V was 1 or more, another meta-GGA found no magnetic order in half, and typically differed by a factor of two in the rest."}, "notes": ["The remaining notes are on the crystal's structure and ground state.", "r²SCAN+U can choose the wrong magnetic order, or give one to a crystal that really has none."], "caution": "Some of these results are doubtful; see the notes after them.", "structure": {"cell": {"a": 5.432, "b": 5.468, "c": 7.716, "beta": 90.37}, "sites": [["Ag", "1a", 0, -0.0029, 0], ["La", "1b", 0, 0.0034, 0.5], ["La", "1c", 0.5, 0.504, 0], ["La", "1d", 0.5, 0.5066, 0.5], ["Mn", "2e", 0.001, 0.5009, 0.2455], ["Mn", "2e", 0.4994, 0.0033, 0.7545], ["O", "1a", 0, 0.4478, 0], ["O", "1b", 0, 0.5503, 0.5], ["O", "1c", 0.5, 0.0542, 0], ["O", "1d", 0.5, 0.9592, 0.5], ["O", "2e", 0.2358, 0.7641, 0.7667], ["O", "2e", 0.2397, 0.2411, 0.2862], ["O", "2e", 0.2699, 0.2734, 0.7197], ["O", "2e", 0.279, 0.7231, 0.2352]], "relaxed_in": "r²SCAN+U (U = 1.7 eV on Mn)", "starting_structure": "a calculated one from the Alexandria database"}, "values": {"log_moment_slope_with_log_volume": 0.48, "hydrostatic_bulk_modulus_GPa": 184}, "ground_state": {"method": "r²SCAN+U", "program": "dft", "energy_above_hull_meV_per_atom": 33, "magnetic_order": "ferromagnetic"}, "notes_on_the_results": {"notes": ["With 2% less and more volume (steps of 0.02 in ln V), and the shape and atoms relaxed, in the same magnetic order, the pressure changes by +3.86 and −3.49 GPa, which is a bulk modulus of 184 GPa. Each 1% of volume changes a by 0.33%, b by 0.34% and c by 0.33%, and the angles too.", "The integral of the spin density's size, which is 0.78 μB per atom, changes by −0.92% when squeezed and by +1.01% when stretched, so d ln m/d ln V is 0.48. The net moment doesn't change.", "Its elastic constants didn't settle whether the structure is mechanically stable, and these results are for it with its symmetry kept.", "The remaining notes are on the crystal's structure and ground state.", "The crystal comes out as a metal with its U, which suits insulators: a U favours moments, and an order of charges or orbitals that would open a gap can be missed."]}, "run_times": {"this_property": ["r²SCAN+U relaxation in a fixed cell, 9 runs (20 atoms, 392 k-points, spin-polarised): from 2.4 min (3 steps) to 4.6 min (5 steps) on 16 vCPUs (AMD EPYC), summing to 31 min."]}}